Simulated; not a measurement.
{"formula": "La3Ti4O12", "space_group": "Pnma", "property": "effective masses", "method": {"name": "r²SCAN+U without spin–orbit coupling or phonons, as the bare bands' conductivity masses, averaged over each edge's carriers at 300 K", "program": "The DFT code and BoltzTraP2 26.3.1", "known_error": "We have no test on magnets, whose masses depend strongly on the functional and the U."}, "notes": ["A carrier's mass is the harmonic mean over directions.", "The distance to the next band is the least at one k-point, among the states within 0.1 eV of the edge.", "A density-of-states mass is that of one band with both spins which would hold as many carriers.", "The moments are held in their order, which a real crystal may have lost at 300 K. Another order, even of nearly the same energy, can halve or double a heavy mass.", "These masses can depend strongly on the U, and with the same U two codes differed by a quarter in one of our tests. Real carriers in such a crystal may hop as small polarons, which are left out.", "Coordinates of k are in the reciprocal axes of the conventional cell.", "The remaining notes are on the crystal's structure and ground state.", "r²SCAN+U can choose the wrong magnetic order, or give one to a crystal that really has none."], "caution": "Some of these results are doubtful; see the notes after them.", "values": {"electron_mass_mₑ": 2.5, "electron_masses_by_direction_mₑ": {"along b": 2.1, "along a": 2.3, "along c": 3.6}, "electron_density_of_states_mass_mₑ": 3.4, "effective_density_of_conduction_states_at_300_K_per_cm3": 1.6e+20, "conduction_bottom_at": "zone-boundary point k = (0, 0.5, 0)", "distance_to_the_next_conduction_band_of_its_spin_eV": 0.0, "distance_to_the_conduction_bottom_of_the_other_spin_eV": 0.11, "hole_mass_mₑ": 1.2, "hole_masses_by_direction_mₑ": {"along b": 0.42, "along c": 16, "along a": 45}, "hole_density_of_states_mass_mₑ": 4.7, "effective_density_of_valence_states_at_300_K_per_cm3": 2.5e+20, "valence_top_at": "zone-boundary point k = (0, 0.5, 0.5)", "distance_to_the_next_valence_band_of_its_spin_eV": 0.0, "distance_to_the_valence_top_of_the_other_spin_eV": "over 3"}, "structure": {"cell": {"a": 22.127, "b": 7.815, "c": 5.438}, "sites": [["La", "4c", 0.0304, 0.25, 0.0416], ["La", "4c", 0.18, 0.25, 0.5539], ["La", "4c", 0.3033, 0.25, 0.0458], ["Ti", "8d", 0.0651, 0.5126, 0.5441], ["Ti", "8d", 0.1815, 0.5031, 0.045], ["O", "4c", 0.0698, 0.25, 0.4643], ["O", "4c", 0.1939, 0.25, 0.1093], ["O", "4c", 0.3126, 0.25, 0.5021], ["O", "4c", 0.4319, 0.25, 0.1334], ["O", "8d", 0.0103, 0.529, 0.265], ["O", "8d", 0.1137, 0.0537, 0.8422], ["O", "8d", 0.1387, 0.5241, 0.3583], ["O", "8d", 0.2401, 0.027, 0.7679]], "relaxed_in": "r²SCAN+U (U = 1.4 eV on Ti)", "starting_structure": "a guess, made by putting other elements into another crystal's structure, and relaxing or resizing it with learned potentials"}, "ground_state": {"method": "r²SCAN+U", "program": "dft", "energy_above_hull_meV_per_atom": 11, "magnetic_order": "ferromagnetic", "kind_of_order_is_decided_in_this_method": false}, "notes_on_the_results": {"notes": ["Two bands of one spin meet at the conduction bottom, to within 5 meV.", "Holes, whose edge lies at the zone-boundary point k = (0, 0.5, 0.5): 0.42 mₑ along b, 15.6 along c and 45.1 along a, with a harmonic mean of 1.21. Their density-of-states mass, that of one band with both spins which would hold as many carriers as all their valleys do, is 4.67 mₑ. Four bands of one spin meet at the edge, to within 5 meV. The other spin's edge lies about 3.19 eV lower.", "HSE06 puts the conduction bottom near k = (0, 0, 0.33), so the electrons' masses may differ from these.", "The gap of these bands, 0.18 eV, is well under HSE06's, 0.42, so their edges may be other states than the real ones, or have other shapes.", "The remaining notes are on the crystal's structure and ground state.", "The magnetic order is undecided, since the lowest states are too close to rank with confidence.", "The gap depends on the order: in r²SCAN+U and on the same k-points, another state, with opposed spins and no net moment, has a gap that is 0.06 eV wider.", "Where a spin is spread over several atoms, as here, the gap in r²SCAN+U was mostly from a tenth to nearly all of HSE06's in our tests."]}, "run_times": {"this_property": ["r²SCAN+U single point with band energies, 9 runs (76 atoms, 48 k-points, spin-polarised): from 80 s (bands at 1 k-point) to 12 min (bands at 245 k-points) on 16 vCPUs, summing to 63 min.", "BoltzTraP2, band interpolation and Boltzmann transport (76 atoms, 27 bands, 609 irreducible k-points): 15 s on 4 vCPUs (AMD EPYC).", "Together these used 17 vCPU-hours."]}}